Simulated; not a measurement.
{"guest": "Cl", "face": "tetragonal MoSi₂(110)", "about": "Cl in place of Mo, from the face inwards. That bears on whether it gathers at the face of a growing film of MoSi2, or is buried in it. The face was cut from the crystal with a = 3.22, c = 7.87 Å, with Mo and Si outermost.", "method": "Plane-wave PAW DFT in VASP 6.6.1, with its usual datasets at 450 eV. rev-vdW-DF2 made the structures, from the proposals of the learned potential PET-MAD. RPBE, BEEF-vdW and r²SCAN+rVV10 are single points on those, with all lengths scaled to each one's own lattice. The face is an ideal one, in a small cell with no other defect, and energies are electronic unless they say otherwise. The slab is Mo18Si36, 11.4 Å thick with its lowest 18 atoms held, in a cell of 0.54 nm² by 24.9 Å. Its k-mesh is 3×3 for structures and 5×5 for energies, which are extrapolated from a Gaussian smearing of 0.2 eV, and have a dipole correction. The slab's runs have no spin, and each state was tested for a magnet from one start in rev-vdW-DF2. Against rev-vdW-DF2's, lengths are +0.5% in RPBE, +0.0% in BEEF-vdW, -0.5% in r²SCAN+rVV10. The guest is counted from HCl less ½ H2, in the gas, and the atom that it replaces from solid Mo, which needn't be in equilibrium with this compound.", "search": "One Mo atom was replaced in each of 3 of its planes. At each site, PET-MAD relaxed 32 starts up to 1.5 Å off the site, and DFT the lowest one or two that stayed within 2.4 Å of it and left the other atoms on theirs. Any structure in which whole planes of the film had slid was set aside, even if lower, since these values are for the unfaulted film. The guest may be lower between the atoms, on top of the face, or where a neighbour has filled the site, none of which is sought here, and nor is any barrier.", "known_errors": ["Our check against measurements, mostly quoted ones, had only lone atoms in pure metals, with no halogen and only two on a lattice site. It added the interstitials' zero-point energies. For the deepest H's energy against the enthalpy of solution in the bulk, in 14 cases (H), rev-vdW-DF2 was off by a mean 0.11 eV (24% of their mean size), and by 21% in the changes between them, which met our mark. The first figure is 42% in RPBE, 52% in BEEF-vdW and 23% in r²SCAN+rVV10. For the face's state against the deepest, beside the enthalpy of segregation, in 15 cases (C, S, Si and H), rev-vdW-DF2 was off by a mean 0.29 eV (23% of their mean size), and by 56% in the changes between them, which missed our mark. The first figure is 25% in RPBE, 25% in BEEF-vdW and 30% in r²SCAN+rVV10. Those on a lattice site were off by 0.70 eV (50%) and 0.75 eV (79%), against measurements that we had marked beforehand as weak.", "In random samples, the differences between a case's states and tops moved by a mean 0.01 eV (1% of their mean size) and at most 0.10 eV, in 174 cases, with two more k-points each way in rev-vdW-DF2. Lone atoms' formation energies then moved by a mean 0.01 eV (1% of their mean size) and at most 0.14 eV, in 171 cases. The Bader charges' grid wasn't tested.", "Our DFT code, a second code with its own datasets, differed on the energies between states and tops by a mean 0.02 eV (1% of their mean size) and at most 0.14 eV, in 122 cases, and in r²SCAN+rVV10 by a mean 0.02 eV (1% of their mean size) and at most 0.15 eV, in 122 cases. It didn't repeat the formation energies.", "On lattice sites, a larger slab moved those differences in rev-vdW-DF2 by a mean 0.11 eV (13% of their mean size) and at most 0.53 eV, in 18 cases, and the formation energies by a mean 0.09 eV (5% of their mean size) and at most 0.59 eV, in 20 cases.", "Between the atoms, a larger slab moved those differences in rev-vdW-DF2 by a mean 0.08 eV (4% of their mean size) and at most 0.37 eV, in 9 cases, and the formation energies by a mean 0.05 eV (4% of their mean size) and at most 0.20 eV, in 9 cases.", "With three times the starts, on the same potential, 1 of 119 states and 1 of 15 tops were new or over 0.05 eV lower."], "sites": [{"site_under_the_outermost_atoms_Å": 0.1, "outcome": "No minimum was found with the guest on that site. DFT's starts ended 3 with the guest over 2.4 Å from the site."}, {"site_under_the_outermost_atoms_Å": 2.3, "the_guest_lies": "beside or over the vacancy, rather than in it", "formation_energy_eV": {"rev-vdW-DF2": 6.09, "RPBE": 7.01, "BEEF-vdW": 6.88, "r²SCAN+rVV10": 7.07, "range": "0.98 eV, 14% of their mean size", "signs": "agree"}, "energy_over_that_at_4.6_Å_eV": {"rev-vdW-DF2": -0.46, "RPBE": -0.38, "BEEF-vdW": -0.38, "r²SCAN+rVV10": -0.47, "range": "0.09 eV, 21% of their mean size", "signs": "agree"}, "in_rev-vdW-DF2": {"move_off_the_site_Å": 1.08, "height_over_the_clean_face's_outermost_atoms_Å": -2.21, "nearest_neighbours_Å": {"Si": [2.37, 2.51, 2.77, 2.79], "Mo": [2.47, 2.74]}, "bader_charge_e": -0.73, "largest_move_of_a_film_atom_Å": 1.35, "it_and_its_neighbours_Å": "Cl 0.00 0.00 -2.21; Si -0.39 2.34 -2.18; Mo -0.88 -1.10 -0.18; Si -0.43 -2.47 -2.25; Mo -0.87 -1.14 -4.54; Si -2.69 0.00 -1.54; Si 0.44 1.14 -4.72"}}, {"site_under_the_outermost_atoms_Å": 4.6, "the_guest_lies": "beside or over the vacancy, rather than in it", "formation_energy_eV": {"rev-vdW-DF2": 6.56, "RPBE": 7.39, "BEEF-vdW": 7.26, "r²SCAN+rVV10": 7.54, "range": "0.98 eV, 14% of their mean size", "signs": "agree"}, "in_rev-vdW-DF2": {"move_off_the_site_Å": 0.92, "height_over_the_clean_face's_outermost_atoms_Å": -4.03, "nearest_neighbours_Å": {"Si": [2.33, 2.39, 2.39, 2.82, 2.84], "Mo": [2.54]}, "bader_charge_e": -0.88, "largest_move_of_a_film_atom_Å": 0.49, "it_and_its_neighbours_Å": "Cl 0.00 0.00 -4.03; Si 1.45 -1.76 -4.49; Si -1.51 -1.76 -4.60; Si 0.90 -0.43 -1.85; Mo -1.86 -0.35 -2.33; Si -2.66 0.76 -4.57; Si -0.57 1.97 -2.06"}}], "doubts": ["Some of these results are doubtful; see the notes after them."], "notes_on_the_results": {"doubts": ["The state at 2.3 Å has one of the film's atoms 1.4 Å off its site, so its energy includes that rearrangement.", "The state at 2.3 Å isn't the lowest that was found. A structure with one of the film's atoms moved by over 1.5 Å lies 1.55 eV lower, in rev-vdW-DF2 on the structures' mesh, and such structures weren't sought for themselves."]}, "run_times": ["rev-vdW-DF2 single points on a crystal at several volumes in VASP, 2 runs (1 to 3 atoms): 353 to 444 s each on 16 vCPUs (AMD EPYC).", "RPBE single points on a crystal at several volumes in VASP, 2 runs (1 to 3 atoms): 25 to 72 s each on 16 vCPUs (AMD EPYC).", "BEEF-vdW single points on a crystal at several volumes in VASP, 2 runs (1 to 3 atoms): 420 to 454 s each on 16 vCPUs (AMD EPYC).", "r²SCAN+rVV10 single points on a crystal at several volumes in VASP, 2 runs (1 to 3 atoms): 94 to 568 s each on 16 vCPUs (AMD EPYC).", "a search with the learned potential PET-MAD, 4 runs (54 atoms): 39 to 63 s each on 16 vCPUs (AMD EPYC, Intel Xeon).", "rev-vdW-DF2 relaxation of a slab in VASP, with the learned potential PET-MAD choosing the steps, 10 runs (54 atoms): 353 to 2,334 s each on 16 vCPUs (AMD EPYC, Intel Xeon).", "rev-vdW-DF2 single point on a slab in VASP, with Bader's charges by critic2, 4 runs (54 atoms): 416 to 723 s each on 16 vCPUs (AMD EPYC).", "RPBE, BEEF-vdW and r²SCAN+rVV10 single points on a slab in VASP, 3 runs (54 atoms): 1,894 to 2,226 s each on 16 vCPUs (Intel Xeon).", "rev-vdW-DF2 test for spin in VASP, 3 runs (54 atoms): 4,737 to 5,239 s each on 16 vCPUs (AMD EPYC).", "rev-vdW-DF2 relaxation of a molecule, and its single points in four functionals, in VASP, 2 runs (2 atoms): 132 to 182 s each on 16 vCPUs (AMD EPYC)."]}